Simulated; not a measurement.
{"formula": "Ag4AuSe2", "space_group": "Cc", "property": "orbital make-up of the electronic states", "method": {"name": "r²SCAN, with Löwdin's projections of the states", "program": "our DFT code", "known_error": "In our tests on 61 crystals, our DFT code and VASP agreed within 0.05 eV on a centre and 1 point on a share nine times in ten, but another choice of orbitals often changes a share by 10 to 60% of itself, and typically moves a centre by 0.1 eV, or by 0.3 for an early metal's d and 0.7 for a metal's p."}, "notes": ["Our DFT code projects the states on free atoms' orbitals, made orthogonal by Löwdin's method, and our own script averages over energy, so counts and shares are approximate.", "A shell's centre is the mean energy of the middle 80% of its filled states, over all its element's atoms, and its marks are the means around their 10% and 90% points. Its count includes its share of the bonds, so a formally empty shell has one too.", "Energies are from the Fermi level, and states are counted down to −12 eV, or −17 for Se 4p. A shell may have gaps between its marks, so its centre is a mean and needn't be a level. Weight in a distant band can pull a mark far out, and the centre too.", "Densities of states are of both spins, and are converged to about 5%, except beside narrow peaks and in dips. Those at the Fermi level are averaged over about 0.1 eV, so beside a steep edge they take in its tail.", "The rest of the states lies in shells that aren't named, such as most elements' outer s, or in no orbital, as between the atoms. Most metals' empty p shells aren't projected on, so their neighbours' counts and shares take in part of that weight.", "These states are calculated without spin–orbit coupling, which would split Au 5d and Se 4p."], "values": {"filled_shells": {"Ag 4d": {"electrons_per_atom": 9.8, "centre_eV": -4.32, "lower_mark_eV": -5.6, "upper_mark_eV": -2.9}, "Au 5d": {"electrons_per_atom": 9.7, "centre_eV": -4.11, "lower_mark_eV": -5.7, "upper_mark_eV": -2.5}, "Se 4p": {"electrons_per_atom": 4.8, "centre_eV": -3.23, "lower_mark_eV": -6.0, "upper_mark_eV": -0.8}}, "states_at_the_fermi_level_per_eV_per_atom": 0.34, "mean_states_per_eV_per_atom_in_ranges_from_the_fermi_level": {"−1.5 to 0 eV": 0.42, "−0.3 to 0 eV": 0.31, "0 to 0.3 eV": 0.34, "0 to 1.5 eV": 0.19}, "shares_at_the_fermi_level_percent": {"Se 4p": 49, "Ag 4d": 16, "Au 5d": 4, "the rest": 32}, "states_at_the_fermi_level_per_eV_per_atom_of_its_element": {"Ag 4d": 0.093, "Au 5d": 0.087, "Se 4p": 0.58}}, "structure": {"cell": {"a": 8.602, "b": 11.944, "c": 6.847, "beta": 126.24}, "sites": [["Ag", "4a", 0, 0.0201, 0], ["Ag", "4a", 0.1084, 0.1827, 0.7763], ["Ag", "4a", 0.1292, 0.3812, 0.3686], ["Ag", "4a", 0.3299, 0.1866, 0.3179], ["Au", "4a", 0.2274, 0.3861, 0.0382], ["Se", "4a", 0.0119, 0.1622, 0.2992], ["Se", "4a", 0.4547, 0.0744, 0.0863]], "relaxed_in": "r²SCAN", "starting_structure": "a calculated one from the Alexandria database"}, "ground_state": {"method": "r²SCAN", "program": "our DFT code", "energy_above_hull_meV_per_atom": 101, "magnetic_order": "none"}, "notes_on_the_results": {"notes": ["Within 1.5 eV of the Fermi level the density of states, per eV and atom and averaged over about 0.1 eV, is highest (0.62) at −1.10 eV. Within 1.5 eV of the Fermi level it is lowest (0.017) at +0.75 eV."]}, "run_times": {"this_property": ["Our DFT code, r²SCAN single point with density of states (14 atoms, 6×6×6 k-mesh, 12×12×12 k-mesh for the density of states): 4.9 min on 16 vCPUs (Intel Xeon)."]}}